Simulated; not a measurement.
{"formula": "Sc6In3Al", "space_group": "P2_1/m", "property": "magnetic ground state among collinear orders", "method": {"name": "r²SCAN", "program": "dft", "known_error": "On metals with no moment on V to Ni or in an f shell in our tests, it told rightly whether a magnet has a net moment or is an antiferromagnet in 4 of 7, gave moments to 7 of 18 that have no magnetic order, and made weak magnets' moments several times too large. Its competing phases and elements may have used any of our builds. Put on one zero, their energies agreed within 0.13 meV per atom in nine of ten, but about one magnetic run in fifty ended in another state."}, "notes": ["The moments are spins alone, and a site's is that within a sphere whose radius is about 0.4 of its atom's shortest bond.", "A label such as Sc1 counts that element's sites, in the structure's order.", "r²SCAN can give a metal moments that are too large, or that the real one lacks, and can choose the wrong order."], "caution": "Some of these results are doubtful; see the notes after them.", "values": {"magnetic_order": "antiferromagnetic", "kind_of_order_is_decided_in_this_method": true, "net_moment_μB_per_formula_unit": 0.0, "site_moments_μB": {"Sc1": [0.35, -0.35], "Sc3": [0.5, -0.5], "Sc4": [0.27, -0.27], "Sc5": [0.21, -0.21], "Sc6": [0.16, -0.16], "In2": [0.06, -0.06]}, "list_of_orders": [{"order": "the ground state's order (spins opposed in none of the Sc3–Sc4 pairs at 3.11 Å, none of the Sc1–Sc1 pairs at 3.31 Å, all of the Sc5–Sc6 pairs at 4.76 Å and all of the Sc6–Sc6 pairs at 4.76 Å)", "energy_meV_per_magnetic_atom": -5.1}, {"order": "parallel spins (0.4 μB on only 3/5 of the Sc)", "energy_meV_per_magnetic_atom": 0}, {"order": "spins opposed in none of the Sc3–Sc4 pairs at 3.11 Å, all of the Sc1–Sc1 pairs at 3.31 Å and all of the Sc6–Sc6 pairs at 4.76 Å (0.2 to 0.5 μB on only 4/5 of the Sc)", "energy_meV_per_magnetic_atom": 7.0}]}, "structure": {"cell": {"a": 8.638, "b": 4.994, "c": 10.799, "beta": 107.89}, "sites": [["Sc", "2e", 0.044, 0.25, 0.4159], ["Sc", "2e", 0.2627, 0.25, 0.0061], ["Sc", "2e", 0.3616, 0.25, 0.3242], ["Sc", "2e", 0.4135, 0.25, 0.6224], ["Sc", "2e", 0.6504, 0.25, 0.1938], ["Sc", "2e", 0.8327, 0.25, 0.8208], ["In", "2e", 0.1269, 0.25, 0.7163], ["In", "2e", 0.7224, 0.25, 0.524], ["In", "2e", 0.9702, 0.25, 0.1159], ["Al", "2e", 0.5441, 0.25, 0.9008]], "relaxed_in": "r²SCAN", "starting_structure": "a calculated one from the Alexandria database"}, "ground_state": {"method": "r²SCAN", "program": "dft", "energy_above_hull_meV_per_atom": 56}, "notes_on_the_results": {"notes": ["By their coarse meshes of k-points, the list's energies can be several meV off.", "Spins are parallel out to 7.56 Å, and opposed in 1/3 of the Sc3–Sc4 pairs at 7.72 Å and in none of the Sc1–Sc1 pairs at 7.80 Å. That leaves out the Sc atoms with smaller moments. The spins form (001) layers 2.7 to 7.6 Å apart, two up and two down.", "This is the lowest state found from 41 collinear starts. The list's distances and energies, per magnetic atom, are from rougher runs with fewer k-points, on the structure relaxed from parallel spins. With the full k-points, and relaxed only where that promised a gain, this state lies 4.8 meV per magnetic atom below parallel spins. Relaxing this order promised next to no gain, so its structure is the one to which the parallel start relaxed. The list leaves out further states, from +8.6 up. The atoms that count as magnetic here are half of the Sc."]}}